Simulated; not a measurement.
{"series": "Core levels after a step on Si₀.₅Ge₀.₅(100)-(2×1), with one H on each dimer atom: AlL₃ binds at Si–H and loses L as HL", "what_changes": "the ligand L", "about": "These values are gathered from the members' own records, and the series may have further members that aren't given here. A pair of members is compared in the methods that have both. The methods disagree on it if two put it in opposite orders, each by more than any stated margin, and it's otherwise too close to tell if one is within that margin. Signs are counted likewise. A percentage is null where the mean size is within the margin. Agreement between methods doesn't show that they're right.", "quantities": [{"quantity": "Al 2p3/2 binding energy from the clean face's vacuum level, in eV", "methods_and_checks": ["Plane-wave PAW DFT in VASP 6.6.1, as the difference of total energies with and without a core hole, corrected on a surface for the hole's periodic images. Each functional takes the same structure, which r²SCAN+rVV10 in our DFT code relaxed, mostly from a learned potential's proposal. Each element's binding energies are tied to one measured line, so the functionals' agreement on their size shows little, and it's their changes between members that test them. The runs have a frozen core, and on our test molecules r²SCAN's 2p shifts of Al, Si, P and S were on average 6 to 7% larger than all-electron PySCF's, by up to 0.6 eV, and some metals' were off by as large a share or more. A small shift whose initial- and final-state parts nearly cancel can be off by a larger one. A member with unlike atoms of an element gives the sort that its note names. Unless the quantity names an element, that atom can be of another element from one member to the next, as the one that binds comes first. Outside metals each face has its own zero, its vacuum level, so a change of binding energy between faces includes that of their potentials, and spectra wouldn't show it as it stands. Members can differ in their site and coverage, and their own records have the known errors."], "members": [{"member": "Cl (monomer)", "note": "2p3/2 of Al in AlCl2, bonded to 2 Cl, and to Si of the surface; its sort is unchecked against measurements", "r²SCAN": 79.29, "HSE06": 79.34, "PBEsol": 79.1}, {"member": "Me (monomer)", "note": "2p3/2 of Al in C2H6Al, bonded to 2 C, and to Si of the surface; its sort is unchecked against measurements", "r²SCAN": 77.98, "HSE06": 77.99, "PBEsol": 77.92}], "agreement": {"margin": 0.1, "all methods": {"on_each_member's_sign": {"agree": 2, "disagree": 0}, "on_each_pair's_order": {"agree": 1, "disagree": 0}}, "HSE06 against r²SCAN": {"on_each_member's_sign": {"agree": 2, "disagree": 0}, "on_each_pair's_order": {"agree": 1, "disagree": 0}, "mean_difference": 0.03, "mean_absolute_difference_as_percent_of_the_mean_size": 0.0, "mean_absolute_difference_in_changes_between_members_as_percent_of_their_mean_size": 3.1}, "PBEsol against r²SCAN": {"on_each_member's_sign": {"agree": 2, "disagree": 0}, "on_each_pair's_order": {"agree": 1, "disagree": 0}, "mean_difference": -0.125, "mean_absolute_difference_as_percent_of_the_mean_size": 0.2, "mean_absolute_difference_in_changes_between_members_as_percent_of_their_mean_size": 9.9}}}, {"quantity": "shift from the substrate's own line, of a surface atom that the species has changed, in eV", "methods_and_checks": ["Plane-wave PAW DFT in VASP 6.6.1, as the difference of total energies with and without a core hole, corrected on a surface for the hole's periodic images. Each functional takes the same structure, which r²SCAN+rVV10 in our DFT code relaxed, mostly from a learned potential's proposal. Each element's binding energies are tied to one measured line, so the functionals' agreement on their size shows little, and it's their changes between members that test them. The runs have a frozen core, and on our test molecules r²SCAN's 2p shifts of Al, Si, P and S were on average 6 to 7% larger than all-electron PySCF's, by up to 0.6 eV, and some metals' were off by as large a share or more. A small shift whose initial- and final-state parts nearly cancel can be off by a larger one. A member with unlike atoms of an element gives the sort that its note names. Unless the quantity names an element, that atom can be of another element from one member to the next, as the one that binds comes first. Outside metals each face has its own zero, its vacuum level, so a change of binding energy between faces includes that of their potentials, and spectra wouldn't show it as it stands. Members can differ in their site and coverage, and their own records have the known errors."], "members": [{"member": "Cl (monomer)", "note": "2p3/2 of surface Si bonded to 2 Si and Ge, and to Al of the species; its sort is unchecked against measurements", "r²SCAN": -0.09, "HSE06": -0.05, "PBEsol": -0.06}, {"member": "Me (monomer)", "note": "2p3/2 of surface Si bonded to 3 Ge, and to Al of the species; its sort is unchecked against measurements", "r²SCAN": -0.28, "HSE06": -0.26, "PBEsol": -0.25}], "agreement": {"margin": 0.1, "all methods": {"on_each_member's_sign": {"agree": 1, "disagree": 0, "too_close_to_tell": 1}, "on_each_pair's_order": {"agree": 1, "disagree": 0}}, "HSE06 against r²SCAN": {"on_each_member's_sign": {"agree": 1, "disagree": 0, "too_close_to_tell": 1}, "on_each_pair's_order": {"agree": 1, "disagree": 0}, "mean_difference": 0.03, "mean_absolute_difference_as_percent_of_the_mean_size": 16.2, "mean_absolute_difference_in_changes_between_members_as_percent_of_their_mean_size": 10.5}, "PBEsol against r²SCAN": {"on_each_member's_sign": {"agree": 1, "disagree": 0, "too_close_to_tell": 1}, "on_each_pair's_order": {"agree": 1, "disagree": 0}, "mean_difference": 0.03, "mean_absolute_difference_as_percent_of_the_mean_size": 16.2, "mean_absolute_difference_in_changes_between_members_as_percent_of_their_mean_size": 0.0}}}]}